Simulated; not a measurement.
{"formula": "C3H3InO6", "space_group": "P6_3", "property": "point defect", "of": {"defect": "Mg on In's site"}, "method": {"name": "HSE06 supercell at one k-point, with the atoms held where r²SCAN+rVV10 left them after a search in PBEsol, and corrected for its size", "program": "VASP 6.6.1, with our DFT code for the band gap and the permittivities, and pydefect 0.10.1 for the correction", "known_error": "Only two deep acceptors' levels were checked, which were 0.06 and 0.13 eV deeper than measured; it binds localised holes less deeply than our study in r²SCAN, by up to 2 eV in the widest gaps."}, "notes": ["Charges from +1 to −1 were calculated, in a supercell of 156 atoms whose images lie 12.5 Å apart. There, at one mean-value k-point, away from Γ, VASP relaxed eight defect structures with PBEsol, and then, with r²SCAN+rVV10, the best at each charge that the defect held. A relaxation stops, often at its first step in the second functional, once it is predicted to gain under 4 meV more in the first or 8 meV in the second, and that gain is counted. One that runs out of steps may have up to 50 meV left. The size correction (after Kumagai and Oba) uses a static permittivity of 4.6 to 5.0 by axis.", "Only the nearest neighbours are listed, so longer bonds may be left out.", "The remaining notes are on the crystal's structure and ground state.", "The gap in r²SCAN+rVV10 is typically 20 to 30% too narrow, by our tests."], "caution": "Some of these results are doubtful; see the notes after them.", "structure": {"cell": {"a": 12.521, "c": 6.734}, "sites": [["In", "6c", 0.0199, 0.3458, 0], ["H", "6c", -0.0148, 0.1419, 0.6744], ["H", "6c", 0.2039, 0.6971, 0.788], ["H", "6c", 0.2197, 0.5382, 0.268], ["C", "6c", 0.0802, 0.2182, 0.6601], ["C", "6c", 0.1251, 0.6066, 0.8239], ["C", "6c", 0.2243, 0.7639, 0.2827], ["O", "6c", 0.0196, 0.5775, 0.7601], ["O", "6c", 0.0477, 0.8485, 0.5531], ["O", "6c", 0.1124, 0.3187, 0.7478], ["O", "6c", 0.1469, 0.5374, 0.9313], ["O", "6c", 0.1555, 0.6815, 0.4043], ["O", "6c", 0.1736, 0.3647, 0.1812]], "relaxed_in": "r²SCAN+rVV10", "starting_structure": "a measured one from the Crystallography Open Database"}, "values": {"host_band_gap_eV": 6.8, "stable_charges": [0, -1], "further_charges_may_be_stable": true, "transition_levels": [{"charges": "0/-1", "above_valence_band_eV": 0.92, "below_conduction_band_eV": 5.88}]}, "ground_state": {"method": "r²SCAN+rVV10", "program": "our DFT code", "energy_above_hull_meV_per_atom": 130, "magnetic_order": "none"}, "notes_on_the_results": {"notes": ["VASP then ran HSE06 on two of the defect's structures and on the perfect cell, with the atoms held. Those are the states that were stable in r²SCAN or might become so, and the hybrid hasn't tested any other charge. The valence-band top is the perfect cell's highest level, moved by r²SCAN's step from its k-point to the true top, and the gap of 6.8 eV is HSE06's by our DFT code.", "As the Fermi level rises through the gap, the defect's charge goes from 0 to −1. (0/−1) lies 0.92 eV above the valence-band top and 5.88 eV below the conduction-band bottom. No positive state was found to be stable in the gap (but no starting structure put a second hole into the first one's distortion).", "Counting from the valence-band top, the study from r²SCAN+rVV10's energies, in the same gap, has (0/−1) at 2.17 eV. That study's energy at a charge of 0 isn't plain r²SCAN's, whose self-interaction tends to spread a carrier. The trapped hole's energy is taken from its orbital, as calculated in the same structure without that carrier.", "At a charge of −1, it has 6 O at 2.05 to 2.09 Å, where In had 6 O at 2.15 to 2.19 Å. At a charge of 0, with one unpaired electron and 76% of the atoms' spin on one O, it has 5 O at 1.99 to 2.05 Å, where In had 6 O at 2.15 to 2.19 Å (of which 1 O is now 2.74 Å away), and lies 0.3 Å off the site, and one O atom has moved 0.7 Å off its site.", "At a charge of 0, HSE06 leaves a force of 0.7 eV/Å, net of any in the perfect cell, on an atom, so that state might gain up to some tenths of an eV by relaxing. With self-interaction taken out, the study in r²SCAN traps a hole 2.17 eV from the valence-band top, at a charge of 0. Methods can differ by half an eV or more on such a carrier, even on one structure.", "HSE06 often makes so wide a gap too narrow, by a few tenths of an eV or, in the widest, by over 2 eV, so levels may lie further from one edge or both than is given, and one just inside the true gap may be missed."]}, "run_times": {"this_property": ["Our DFT code, r²SCAN single point, 2 runs (78 atoms): 17 s (16 k-points) and 25 s (54 k-points) on 16 vCPUs.", "Our DFT code, r²SCAN single point with band energies, 3 runs (78 atoms): from 13 s (16 k-points, bands at 3 k-points) to 29 s (16 k-points, bands at 28 k-points) on 16 vCPUs (AMD EPYC), summing to 61 s.", "Our DFT code, HSE06 single point (78 atoms, 12 k-points): 3.9 min on 32 vCPUs (Intel Xeon).", "Our DFT code, r²SCAN DFPT Γ-point phonons, permittivity and Born charges with their ground state (78 atoms, 16 k-points, further k-points of its own for the field's response): 7.1 min on 16 vCPUs (AMD EPYC).", "pydefect, finite-size charge corrections, 19 runs: 2 to 5 s each on 4 vCPUs, summing to 51 s.", "Its runs, timed or not, include those on the perfect crystal, and the semilocal search for the defect's structures."]}}